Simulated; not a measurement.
{"formula": "MgCd3Te4", "space_group": "P-43m", "property": "point defect", "of": {"defect": "F on Te's site"}, "method": {"name": "r²SCAN+rVV10 supercell at one k-point, searched from several starting structures in PBEsol, corrected for its size, and set against HSE06's band edges", "program": "VASP 6.6.1, with our DFT code for the band edges and the permittivity, and pydefect 0.10.1 for the correction", "known_error": "Twenty donors' levels were 0.15 eV from measured ones on average, but the seven deeper than 0.1 eV were 0.4 off and the worst 1.4; formation energies were 0.5 eV off for Schottky and Frenkel pairs, nearly all in halides, and a like calculation of neutral oxygen vacancies was 0.8 eV off."}, "notes": ["Charges from +1 to −3 were calculated, in a supercell of 48 atoms whose images lie 11.3 Å apart. There, at one mean-value k-point, away from Γ, VASP relaxed 19 defect structures with PBEsol, and then, with r²SCAN+rVV10, the best at each charge that the defect held. A relaxation stops, often at its first step in the second functional, once it is predicted to gain under 4 meV more in the first or 8 meV in the second, and that gain is counted. One that runs out of steps may have up to 50 meV left. The size correction (after Kumagai and Oba) uses a static permittivity of 9.5.", "F₂ is taken as no richer than at 1000 K and 1 bar, and all else is at 0 K.", "Only the nearest neighbours are listed, so longer bonds may be left out.", "The remaining notes are on the crystal's structure and ground state.", "The gap in r²SCAN+rVV10 is typically 20 to 30% too narrow, by our tests.", "With spin–orbit coupling a gap in r²SCAN+rVV10 is usually too narrow, so it needn't be nearer the real one than the gap without."], "caution": "Some of these results are doubtful; see the notes after them.", "structure": {"cell": {"a": 6.496}, "sites": [["Mg", "1a", 0, 0, 0], ["Cd", "3c", 0, 0.5, 0.5], ["Te", "4e", 0.2472, 0.2472, 0.2472]], "relaxed_in": "r²SCAN+rVV10", "starting_structure": "an ordered model of a disordered alloy, made by putting other elements into a structure from the Materials Project or the Crystallography Open Database and relaxing it with the learned potential PET-OMat"}, "values": {"host_band_gap_eV": 2.0, "stable_charges": [1, -1], "transition_levels": [{"charges": "+1/-1", "above_valence_band_eV": 1.35, "below_conduction_band_eV": 0.64}], "formation_energy_with_fermi_level_at_valence_band_top_eV": {"+1": 1.19, "0": 2.93, "-1": 3.89, "-2": 6.49}, "formation_energy_with_fermi_level_in_mid_gap_eV": 2.18, "growth_for_these_energies": {"favours_the_defect": "most", "chemical_potentials_from_elements_at_0_K_eV": {"F": -5.3, "Te": -1.03}, "in_equilibrium_with": ["elemental Cd", "solid CdTe from the Materials Project", "solid MgF₂ from the Materials Project"]}, "capture_of_a_carrier": {"charge_before": 0, "captures": "electron", "zero_phonon_line_eV": 1.03, "relaxation_energy_eV": 0.83, "mean_phonon_energy_meV": 13, "huang_rhys_factor": 62.9, "classical_barrier_to_nonradiative_capture_eV": 0.01, "emission_peak_if_radiative_eV": null, "emission_width_at_300_K_eV": null}}, "ground_state": {"method": "r²SCAN+rVV10", "program": "our DFT code", "energy_above_hull_meV_per_atom": 2, "magnetic_order": "none"}, "repeats": [{"of": "the study of a defect", "report": ["Where the record gives no value, any figure that this repeat has for it isn't a value either.", "With r²SCAN+rVV10, our DFT code recomputed the charge states that are stable or nearly so, on VASP's structures, with its own PAW files and elemental energies. The conditions of growth, the permittivity and HSE06's shift of the band edges weren't recomputed. Our DFT code's orbitals weren't examined, so VASP's runs decide which states count, and which of them move with a band edge. VASP's values are in brackets. Counting from the valence-band top, it has (+1/−1) at 1.38 eV (1.35 eV). The defect's formation energy in mid-gap is 2.25 eV (2.18 eV), and its emission peaks at 0.20 eV (0.21 eV). The band is 0.49 eV wide (0.49 eV) at 300 K, but that keeps the phonons' energy from VASP's forces. The light is that of the transition that was picked from VASP's levels, and its relaxation is 0.82 eV (0.83 eV).", "The repeat doesn't remove any doubt that the notes give."], "run_times": {"this_calculation": ["Our DFT code, r²SCAN+rVV10 single point, 4 runs (48 atoms, 1 k-point): from 15 s to 33 s (charged cell) on 4 vCPUs (AMD EPYC), summing to 1.9 min.", "Our DFT code, r²SCAN+rVV10 single point (48 atoms, 1 k-point, spin-polarised): 23 s on 16 vCPUs (Intel Xeon).", "pydefect, finite-size charge corrections, 3 runs: 3 s each on 4 vCPUs (AMD EPYC), summing to 9 s.", "Our DFT code, r²SCAN+rVV10 single point with band energies, 2 runs (8 atoms, 5×5×5 k-mesh): 7 s (bands at 4 k-points) and 10 s (bands at 26 k-points) on 4 vCPUs (AMD EPYC).", "Together these used 15 vCPU-minutes."]}}], "notes_on_the_results": {"notes": ["Aligned by the mean electrostatic potential, HSE06's valence-band top lies 0.23 eV below r²SCAN+rVV10's, and its conduction-band bottom 0.14 eV above r²SCAN+rVV10's, whose gap is 1.62 eV with the supercell's settings. These values leave out spin–orbit coupling, which narrows the ground state's gap by 0.26 eV. Unless it is said below, a deep level stays put while those edges move, so its depth changes by that edge's shift.", "The level (+1/−1) takes more than one electron at once (negative U), and there the charge 0 lies 0.39 eV higher.", "At a charge of +1, it has 1 Mg at 1.85 Å and 1 Cd at 2.33 Å, where Te had 1 Mg at 2.78 Å and 3 Cd at 2.82 Å, and lies 1.0 Å off the site. At a charge of −1, it has 1 Mg at 1.85 Å and 1 Cd at 2.30 Å, where Te had 1 Mg at 2.78 Å and 3 Cd at 2.82 Å, and lies 1.4 Å off the site, and 2 Cd atoms have moved 0.9 Å towards the defect's site.", "These energies put the crystal 2 meV per atom above its competing phases of other formulas, which is within the functional's error, so it is taken as level with them, which narrows the chemical potentials' range or fixes them.", "At a charge of 0 the defect can capture an electron from the conduction-band bottom, which frees 1.03 eV. The atoms then move, by 7.1 amu^½ Å in mass-weighted distance, and give 0.83 eV to phonons, so the emission peaks at 0.21 eV. Of that relaxation, 0.08 eV is the correction for the cell's size, mostly for the ions' polarisation beyond it. The motion and its forces are only those within the cell. By the forces that set off that motion, the phonons' mean energy is 13 meV, and so the Huang–Rhys factor is 63. That makes the band 0.25 eV wide at half its height in the cold, and 0.49 eV at 300 K. The two states' parabolas cross 0.01 eV up, which is the classical barrier to capture without light. Any error in HSE06's gap passes into these energies. This capture is at the level (0/−1), 0.97 eV above the valence-band top and 1.03 eV below the conduction-band bottom. That isn't among the levels above, since the state at a charge of 0 misses being stable by 0.39 eV where it comes nearest. In that state, with one unpaired electron and 61% of the atoms' spin on two Cd and two Te, it has 1 Mg at 1.87 Å and 1 Cd at 2.34 Å, where Te had 1 Mg at 2.78 Å and 3 Cd at 2.82 Å, and lies 1.0 Å off the site. Stiff modes rule the phonons' mean energy, so the Huang–Rhys factor is a lower bound. By these energies so much of what the capture frees goes to phonons that it would hardly give light, so its peak and width are only for information. In our tests in GaN, this method's emission peaks were 0.15 to 0.9 eV too low.", "These further numbers aren't settled. At a charge of 0 the search for a trapped electron found one that is bound by 0.26 eV, but only 19% of it lies on its leading atom. The distortion that traps the electron costs 1.23 eV, so that its light would peak at 0.50 eV.", "With the Fermi level at the valence-band top, the formation energy is 8.99 eV at a charge of −3. By these runs that charge is never stable, and in a larger cell the defect may not keep it."]}, "run_times": {"this_property": ["Our DFT code, r²SCAN single point, 2 runs (8 atoms): 6 s (32 k-points) and 10 s (128 k-points) on 4 vCPUs (AMD EPYC).", "Our DFT code, r²SCAN single point with band energies, 3 runs (8 atoms): from 8 s (32 k-points, bands at 8 k-points) to 9 s (32 k-points, bands at 19 k-points) on 4 vCPUs (AMD EPYC), summing to 25 s.", "Our DFT code, HSE06 single point with band energies (8 atoms, 32 k-points, bands at 1 k-point): 18 s on 16 vCPUs (AMD EPYC).", "Our DFT code, r²SCAN DFPT Γ-point phonons, permittivity and Born charges with their ground state (8 atoms, 54 k-points, 54-point k-mesh for the density and further k-points of its own for the field's response): 40 s on 16 vCPUs (AMD EPYC).", "pydefect, finite-size charge corrections, 25 runs: 2 to 3 s each on 4 vCPUs, summing to 53 s.", "Its runs, timed or not, include those on the perfect crystal, and any on an element, but not those behind its hull of competing phases."]}}